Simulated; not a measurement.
{"formula": "TaNiRuPt", "space_group": "Pmmm", "property": "Bader charges", "method": {"name": "r²SCAN, with Bader's analysis of the density", "program": "our DFT code", "known_error": "In our tests on over 100 crystals, our DFT code's and VASP's mean charges of an element differed by 0.01 e in the median, and by about 0.3 e at most, in perchlorates, where our DFT code's match a calculation with all the electrons."}, "notes": ["A Bader charge is not an oxidation state: in a salt it's usually smaller, and in an alloy it also counts how the atoms share the space.", "Our own script averages the atoms' charges, and gives any maximum of the density on a bond between two like atoms of a non-metal or metalloid to those atoms.", "Electrons between the atoms, as in an electride, count as an atom's unless the density has a maximum there.", "The values leave out spin–orbit coupling."], "caution": "The crystal's structure or ground state is in some doubt; see the notes after the results.", "structure": {"cell": {"a": 3.709, "b": 3.775, "c": 4.02}, "sites": [["Ta", "1a", 0, 0, 0], ["Ni", "1g", 0, 0.5, 0.5], ["Ru", "1f", 0.5, 0.5, 0], ["Pt", "1d", 0.5, 0, 0.5]], "relaxed_in": "r²SCAN", "starting_structure": "a calculated one from the Alexandria database"}, "values": {"mean_charges_e": {"Ta": 1.57, "Ni": -0.06, "Ru": -0.43, "Pt": -1.07}, "mean_basin_volumes_Å3": {"Ta": 12.1, "Ni": 11.2, "Ru": 15.2, "Pt": 17.8}}, "ground_state": {"method": "r²SCAN", "program": "our DFT code", "energy_above_hull_meV_per_atom": 12, "magnetic_order": "ferromagnetic"}, "notes_on_the_results": {"notes": ["The remaining notes are on the crystal's structure and ground state.", "DFT often gives a metal weak moments that the real one lacks, so this one's may not be real."]}, "run_times": {"this_property": ["Our DFT code, r²SCAN single point with Bader charges (4 atoms, 4,050 k-points, spin-polarised): 37 s on 16 vCPUs (AMD EPYC)."]}}